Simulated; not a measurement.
{"formula": "Ba3Pd7Sn2", "space_group": "R-3m", "property": "electric field gradients and quadrupole couplings", "method": {"name": "r²SCAN", "program": "our DFT code", "known_error": "In our tests on 74 crystals, 83 quadrupole couplings of various elements lay typically 10% from the measured ones, and within 25% four times in five, though small ones can be far off."}, "notes": ["The gradients are for atoms at rest. Vzz is the tensor's principal value of largest size. A coupling is the size of eQVzz/h, for the isotope's tabulated quadrupole moment Q (Stone, IAEA, INDC(NDS)-0833, 2021). A site's number counts its element's sites in the structure's order.", "Spin–orbit coupling is left out, which can move the gradients at and beside Sn. In our tests it moved some heavy elements' by next to nothing, and Bi's in Bi₂Se₃ by over half."], "caution": "Some of these results are doubtful; see the notes after them.", "structure": {"cell": {"a": 5.924, "c": 26.246}, "sites": [["Ba", "3a", 0, 0, 0], ["Ba", "6c", 0, 0, 0.1404], ["Pd", "3b", 0, 0, 0.5], ["Pd", "18h", 0.1632, 0.8368, 0.4129], ["Sn", "6c", 0, 0, 0.3309]], "relaxed_in": "r²SCAN", "starting_structure": "a calculated one from the Alexandria database"}, "values": {"sites": {"Ba1": {"Vzz_1e21_V_per_m2": 14.6, "asymmetry": 0.0, "Vzz_axis": "along c (towards a neighbouring Ba)", "isotope": "137Ba", "quadrupole_coupling_size_MHz": 83.2, "highest_NQR_line_MHz": 41.6}, "Ba2": {"Vzz_1e21_V_per_m2": 1.65, "asymmetry": 0.0, "Vzz_axis": "along c (towards a neighbouring Ba)", "isotope": "137Ba", "quadrupole_coupling_size_MHz": 9.41, "highest_NQR_line_MHz": 4.71}, "Pd1": {"Vzz_1e21_V_per_m2": -9.36, "asymmetry": 0.0, "isotope": "105Pd", "quadrupole_coupling_size_MHz": 149, "highest_NQR_line_MHz": 44.8}, "Pd2": {"Vzz_1e21_V_per_m2": -8.4, "asymmetry": 0.82, "isotope": "105Pd", "quadrupole_coupling_size_MHz": 134, "highest_NQR_line_MHz": 36.5}, "Sn": {"Vzz_1e21_V_per_m2": -12.1, "asymmetry": 0.0}}}, "ground_state": {"method": "r²SCAN", "program": "our DFT code", "energy_above_hull_meV_per_atom": 72, "magnetic_order": "none"}, "notes_on_the_results": {"notes": ["The gradient at Pd1 and Pd2 is what is left of large parts that cancel. In our repeats of gradients over 0.3 × 10²¹ V/m² that passed our other checks, our DFT code's and VASP's sizes differed by over a quarter at 3 of 36 sites of Pd and 12 of 55 of Pt.", "At Pd1, Pd2 and Sn, a coarser mesh of k-points may change the gradient by up to a quarter, or by 0.04 × 10²¹ V/m² where it is small.", "Where the asymmetry is near 1, Vzz's sign and axis say little."]}, "run_times": {"this_property": ["Our DFT code, r²SCAN single point with electric field gradients (12 atoms, 864 k-points): 16 s on 16 vCPUs (AMD EPYC).", "Our DFT code, r²SCAN single point with electric field gradients (12 atoms, 392 k-points): 25 s on 4 vCPUs (AMD EPYC).", "Together these used 5.9 vCPU-minutes."]}}